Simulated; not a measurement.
{"formula": "CeIrSn", "space_group": "P-62m", "property": "Mössbauer parameters", "of": {"nucleus": "193Ir"}, "method": {"name": "r²SCAN", "program": "dft", "known_error": "These runs use the DFT code's usual PAW data, as the ground state did."}, "notes": ["The hyperfine field rests on the calculated magnetic order, leaves out its orbital and dipolar parts, which can be as large, and isn't given as a value. It has hardly been tested at this nucleus, and may be several times off.", "Spin–orbit coupling is left out, which can move the gradients at and beside Ce, Ir and Sn. In our tests it moved some heavy elements' by next to nothing, and Bi's in Bi₂Se₃ by over half.", "The gradients are those of the magnetic state, whose order, uneven filling of the orbitals or slight distortion can give a site a gradient or an asymmetry that the structure's symmetry forbids.", "The remaining notes are on the crystal's structure and ground state.", "r²SCAN leaves the 4f electron of trivalent Ce at the Fermi level, which can make an insulator a metal. A partly filled 4f shell has several states in r²SCAN, and a calculation can end in one that is up to 0.1 eV per atom above the lowest.", "r²SCAN can give a metal moments that are too large, or that the real one lacks, and can choose the wrong order."], "caution": "The crystal's structure or ground state is in some doubt; see the notes after the results.", "values": {"sites": {"Ir1": {"isomer_shift_mm_per_s": 0.15, "quadrupole_splitting_mm_per_s": 0.9, "Vzz_1e21_V_per_m2": 5.6, "asymmetry": 0.54, "Vzz_axis": "along c", "contact_hyperfine_field_T": null}, "Ir2": {"isomer_shift_mm_per_s": 1.25, "quadrupole_splitting_mm_per_s": 7.67, "Vzz_1e21_V_per_m2": 49.7, "asymmetry": 0.07, "Vzz_axis": "along c", "contact_hyperfine_field_T": null}}, "mean_isomer_shift_mm_per_s": 0.89}, "structure": {"cell": {"a": 7.466, "c": 4.075}, "sites": [["Ce", "3f", 0.414, 0, 0], ["Ir", "1a", 0, 0, 0], ["Ir", "2d", "1/3", "2/3", 0.5], ["Sn", "3g", 0.7483, 0, 0.5]], "relaxed_in": "r²SCAN", "starting_structure": "a calculated one from the Materials Project"}, "ground_state": {"method": "r²SCAN", "program": "dft", "energy_above_hull_meV_per_atom": 0, "magnetic_order": "antiferromagnetic", "kind_of_order_is_decided_in_this_method": false}, "notes_on_the_results": {"notes": ["The parameters are for atoms at rest. Velocities are for the γ ray of 73 keV. The splitting has the sign of eQVzz, for the ground level's tabulated quadrupole moment Q of +751 mb (Stone, IAEA, INDC(NDS)-0833, 2021). A site's number counts its element's sites in the structure's order.", "At Ir1 the calculation gives a contact hyperfine field of size 1.0 T.", "At Ir2 the calculation gives a contact hyperfine field of size 1.5 T.", "By Löwdin's projections in the DFT code, Ir1's d orbitals hold 8.09 electrons, and dxy + dx²−y² − (dxz + dyz)/2 − dz² is +0.10, with z along the axis of Vzz; Ir2's d orbitals hold 8.06 electrons, and dxy + dx²−y² − (dxz + dyz)/2 − dz² is +0.01, with z along the axis of Vzz. These counts move charge from anions to cations, so they compare only between sites with like neighbours, and to about 0.03 electron. A positive imbalance makes Vzz more positive, but uneven p orbitals, which aren't counted, often outweigh it.", "The isomer shift is against Ir metal, from the density at the nucleus by a straight line that is fitted to the measured shifts of 7 sites. So few sites make the known error itself unsure, and five of them are complex ions, which we calculated in salts of our own choice.", "The remaining notes are on the crystal's structure and ground state.", "Learned potentials relaxed some other structures of this formula and put them higher, and DFT didn't calculate them, so one may still be lower.", "The magnetic order is undecided, since the states that were compared may fill their orbitals differently.", "In its magnetic order, a distortion shifts atoms by up to 0.06 Å, which is averaged out in the structure that is given."]}, "run_times": {"this_property": ["r²SCAN single point with electric field gradients (18 atoms, 504 k-points, spin-polarised): 3.2 min on 16 vCPUs (Intel Xeon).", "r²SCAN single point with electric field gradients on a coarser k-mesh as a check (18 atoms, 240 k-points, spin-polarised): 4.0 min on 16 vCPUs (Intel Xeon).", "r²SCAN single point (18 atoms, 288 k-points, spin-polarised): 10 min on 16 vCPUs (AMD EPYC).", "Together these used 4.7 vCPU-hours."]}}